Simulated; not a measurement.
{"formula": "MnPd14Sn", "space_group": "P4/mmm", "property": "magnetic ground state among collinear orders", "method": {"name": "r²SCAN", "program": "dft", "known_error": "On metals of V to Ni other than oxides and halides in our tests, it told rightly whether a magnet has a net moment or is an antiferromagnet in 82 of 96, made strong magnets' net moments 14% too large on average, and gave moments to 13 of 22 that have no magnetic order. Its competing phases and elements may have used any of our builds. Put on one zero, their energies agreed within 0.13 meV per atom in nine of ten, but about one magnetic run in fifty ended in another state."}, "notes": ["The moments are spins alone, and a site's is that within a sphere whose radius is about 0.4 of its atom's shortest bond.", "A label such as Pd1 counts that element's sites, in the structure's order.", "The values with spin–orbit coupling rest on a further run, with no atom moved and the spins started along c. All the others leave it out.", "Moments that are too large can reverse the polarisation's sign, as they do in iron.", "In our tests r²SCAN made most magnetic metals' net moments too large, a few by over half. A weak moment can be several times too large, and even a large one may not be real."], "caution": "Some of these results are doubtful; see the notes after them.", "values": {"magnetic_order": "ferromagnetic", "kind_of_order_is_decided_in_this_method": false, "net_moment_μB_per_formula_unit": 6.39, "magnetisation_T": 0.31, "site_moments_μB": {"Mn": 4.24, "Pd1": 0.15, "Pd2": 0.05, "Pd3": 0.18, "Pd4": 0.15, "Pd5": 0.16}, "spin_polarisation_at_fermi_level_percent": -26, "with_spin_orbit": {"sizes_of_spin_moments_μB": {"Mn": 4.24, "Pd": {"from": 0.04, "to": 0.16}}, "net_spin_moment_μB_per_formula_unit": 6.18}, "without_it_on_the_same_k_points": {"sizes_of_spin_moments_μB": {"Mn": 4.24, "Pd": {"from": 0.05, "to": 0.18}}, "net_spin_moment_μB_per_formula_unit": 6.36}, "list_of_orders": [{"order": "spins opposed in all of the Mn–Mn pairs at 5.57 Å and none at 7.82 Å", "energy_meV_per_magnetic_atom": -4.7}, {"order": "spins opposed in half of the Mn–Mn pairs at 5.57 Å and none at 7.82 Å", "energy_meV_per_magnetic_atom": -4.5}, {"order": "parallel spins", "energy_meV_per_magnetic_atom": 0}, {"order": "spins opposed in none of the Mn–Mn pairs at 5.57 Å and all at 7.82 Å", "energy_meV_per_magnetic_atom": 0.5}]}, "structure": {"cell": {"a": 5.573, "c": 7.817}, "sites": [["Mn", "1a", 0, 0, 0], ["Pd", "1b", 0, 0, 0.5], ["Pd", "1d", 0.5, 0.5, 0.5], ["Pd", "2e", 0, 0.5, 0.5], ["Pd", "2f", 0, 0.5, 0], ["Pd", "8r", 0.2485, 0.2485, 0.2487], ["Sn", "1c", 0.5, 0.5, 0]], "relaxed_in": "r²SCAN", "starting_structure": "a calculated one from the Alexandria database"}, "ground_state": {"method": "r²SCAN", "program": "dft", "energy_above_hull_meV_per_atom": 11}, "notes_on_the_results": {"notes": ["By their coarse meshes of k-points, the list's energies can be several meV off.", "The polarisation is averaged over about 0.1 eV, and is negative since it favours the minority spin.", "The magnetic order is undecided, since the lowest states are too close to rank with confidence. One of them has opposed spins and no net moment, and the values are for another.", "This is the lowest state found from six collinear starts. The list's distances and energies, per Mn, are from rougher runs with fewer k-points, on the structure relaxed from parallel spins. With the full k-points, and relaxed only where that promised a gain, the best other state lies 2.1 meV per Mn higher. The list leaves out further states, from +3.0 up."]}}